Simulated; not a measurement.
{"series": "Core levels after adsorption of aromatic rings on bare Si(100), with buckled dimers (p(2×2))", "what_changes": "the ring", "about": "These values are gathered from the members' own records, and the series may have further members that aren't given here. A pair of members is compared in the methods that have both. The methods disagree on it if two put it in opposite orders, each by more than any stated margin, and it's otherwise too close to tell if one is within that margin. Signs are counted likewise. A percentage is null where the mean size is within the margin. Agreement between methods doesn't show that they're right.", "quantities": [{"quantity": "C 1s binding energy from the clean face's vacuum level, in eV", "methods_and_checks": ["Plane-wave PAW DFT in VASP 6.6.1, as the difference of total energies with and without a core hole, corrected on a surface for the hole's periodic images. Each functional takes the same structure, which r²SCAN+rVV10 in our DFT code relaxed, mostly from a learned potential's proposal. Each element's binding energies are tied to one measured line, so the functionals' agreement on their size shows little, and it's their changes between members that test them. The runs have a frozen core, and on our test molecules r²SCAN's 2p shifts of Al, Si, P and S were on average 6 to 7% larger than all-electron PySCF's, by up to 0.6 eV, and some metals' were off by as large a share or more. A small shift whose initial- and final-state parts nearly cancel can be off by a larger one. A member with unlike atoms of an element gives the sort that its note names. Unless the quantity names an element, that atom can be of another element from one member to the next, as the one that binds comes first. Outside metals each face has its own zero, its vacuum level, so a change of binding energy between faces includes that of their potentials, and spectra wouldn't show it as it stands. Members can differ in their site and coverage, and their own records have the known errors."], "members": [{"member": "C6H6", "note": "1s of C in C6H6, bonded to H and 2 C, and to Si of the surface", "r²SCAN": 289.27, "HSE06": 289.31, "PBEsol": 289.36}, {"member": "pyridine", "note": "1s of C in pyridine, bonded to H, N and C; its own record has a doubt. Its energy was slow to settle, probably as electrons drifted into a level that the hole pulls down, so every functional's value may include some or all of that transfer.", "HSE06": 291.09, "PBEsol": 290.79}, {"member": "pyrrole", "note": "1s of C in pyrrole, bonded to H and 2 C, and to Si of the surface", "r²SCAN": 289.1, "HSE06": 289.13, "PBEsol": 289.22}, {"member": "thiophene", "note": "1s of C in thiophene, bonded to H and 2 C, and to Si of the surface; its sort is unchecked against measurements", "r²SCAN": 289.21, "HSE06": 289.25, "PBEsol": 289.31}, {"member": "benzotriazole", "note": "1s of C in benzotriazole, bonded to H and 2 C, and to Si of the surface; its sort is unchecked against measurements", "r²SCAN": 289.9, "HSE06": 289.94, "PBEsol": 289.93}]}, {"quantity": "shift of the named atom's line from the free molecule's, in eV", "methods_and_checks": ["Plane-wave PAW DFT in VASP 6.6.1, as the difference of total energies with and without a core hole, corrected on a surface for the hole's periodic images. Each functional takes the same structure, which r²SCAN+rVV10 in our DFT code relaxed, mostly from a learned potential's proposal. Each element's binding energies are tied to one measured line, so the functionals' agreement on their size shows little, and it's their changes between members that test them. The runs have a frozen core, and on our test molecules r²SCAN's 2p shifts of Al, Si, P and S were on average 6 to 7% larger than all-electron PySCF's, by up to 0.6 eV, and some metals' were off by as large a share or more. A small shift whose initial- and final-state parts nearly cancel can be off by a larger one. A member with unlike atoms of an element gives the sort that its note names. Unless the quantity names an element, that atom can be of another element from one member to the next, as the one that binds comes first. Outside metals each face has its own zero, its vacuum level, so a change of binding energy between faces includes that of their potentials, and spectra wouldn't show it as it stands. Members can differ in their site and coverage, and their own records have the known errors."], "members": [{"member": "C6H6", "note": "1s of C in C6H6, bonded to H and 2 C, and to Si of the surface; counted from free C6H6's C bonded to H and 2 C", "r²SCAN": -1.04, "HSE06": -1.05, "PBEsol": -1.05}, {"member": "pyridine", "note": "1s of N in pyridine, bonded to 2 C, and to Si of the surface; counted from free pyridine's N bonded to 2 C; its own record has a doubt. Its energy was slow to settle, probably as electrons drifted into a level that the hole pulls down, so every functional's value may include some or all of that transfer.", "HSE06": 0.97, "PBEsol": 0.65}, {"member": "pyrrole", "note": "1s of C in pyrrole, bonded to H and 2 C, and to Si of the surface; counted from free pyrrole's C bonded to H and 2 C", "r²SCAN": -0.79, "HSE06": -0.8, "PBEsol": -0.77}, {"member": "thiophene", "note": "1s of C in thiophene, bonded to H and 2 C, and to Si of the surface; counted from free thiophene's C bonded to H and 2 C; its sort is unchecked against measurements", "r²SCAN": -1.24, "HSE06": -1.24, "PBEsol": -1.2}, {"member": "benzotriazole", "note": "1s of N in benzotriazole, bonded to N and C, and to Si of the surface; counted from free benzotriazole's N bonded to N and C; its own record has a doubt; its sort is unchecked against measurements. Its energy was slow to settle, probably as electrons drifted into a level that the hole pulls down, so every functional's value may include some or all of that transfer.", "HSE06": 0.94, "PBEsol": 0.8}]}, {"quantity": "shift from the substrate's own line, of a surface atom that the species has changed, in eV", "methods_and_checks": ["Plane-wave PAW DFT in VASP 6.6.1, as the difference of total energies with and without a core hole, corrected on a surface for the hole's periodic images. Each functional takes the same structure, which r²SCAN+rVV10 in our DFT code relaxed, mostly from a learned potential's proposal. Each element's binding energies are tied to one measured line, so the functionals' agreement on their size shows little, and it's their changes between members that test them. The runs have a frozen core, and on our test molecules r²SCAN's 2p shifts of Al, Si, P and S were on average 6 to 7% larger than all-electron PySCF's, by up to 0.6 eV, and some metals' were off by as large a share or more. A small shift whose initial- and final-state parts nearly cancel can be off by a larger one. A member with unlike atoms of an element gives the sort that its note names. Unless the quantity names an element, that atom can be of another element from one member to the next, as the one that binds comes first. Outside metals each face has its own zero, its vacuum level, so a change of binding energy between faces includes that of their potentials, and spectra wouldn't show it as it stands. Members can differ in their site and coverage, and their own records have the known errors."], "members": [{"member": "C6H6", "note": "2p3/2 of surface Si bonded to 3 Si, and to C of the species", "r²SCAN": -0.01, "HSE06": 0.0, "PBEsol": 0.01}, {"member": "pyridine", "note": "2p3/2 of surface Si bonded to 3 Si, and to N of the species", "r²SCAN": 0.7, "HSE06": 0.72, "PBEsol": 0.64}, {"member": "pyrrole", "note": "2p3/2 of surface Si bonded to 3 Si, and to C of the species", "r²SCAN": -0.09, "HSE06": -0.08, "PBEsol": -0.08}, {"member": "thiophene", "note": "2p3/2 of surface Si bonded to 3 Si, and to C of the species; its sort is unchecked against measurements", "r²SCAN": 0.0, "HSE06": 0.02, "PBEsol": 0.01}, {"member": "benzotriazole", "note": "2p3/2 of surface Si bonded to 3 Si, and to N of the species; its sort is unchecked against measurements", "r²SCAN": 0.9, "HSE06": 0.95}]}, {"quantity": "N 1s binding energy from the clean face's vacuum level, in eV", "methods_and_checks": ["Plane-wave PAW DFT in VASP 6.6.1, as the difference of total energies with and without a core hole, corrected on a surface for the hole's periodic images. Each functional takes the same structure, which r²SCAN+rVV10 in our DFT code relaxed, mostly from a learned potential's proposal. Each element's binding energies are tied to one measured line, so the functionals' agreement on their size shows little, and it's their changes between members that test them. The runs have a frozen core, and on our test molecules r²SCAN's 2p shifts of Al, Si, P and S were on average 6 to 7% larger than all-electron PySCF's, by up to 0.6 eV, and some metals' were off by as large a share or more. A small shift whose initial- and final-state parts nearly cancel can be off by a larger one. A member with unlike atoms of an element gives the sort that its note names. Unless the quantity names an element, that atom can be of another element from one member to the next, as the one that binds comes first. Outside metals each face has its own zero, its vacuum level, so a change of binding energy between faces includes that of their potentials, and spectra wouldn't show it as it stands. Members can differ in their site and coverage, and their own records have the known errors."], "members": [{"member": "pyridine", "note": "1s of N in pyridine, bonded to 2 C, and to Si of the surface; its own record has a doubt. Its energy was slow to settle, probably as electrons drifted into a level that the hole pulls down, so every functional's value may include some or all of that transfer.", "HSE06": 405.58, "PBEsol": 405.34}, {"member": "pyrrole", "note": "1s of N in pyrrole, bonded to H and 2 C", "r²SCAN": 403.62, "HSE06": 403.61, "PBEsol": 403.7}, {"member": "benzotriazole", "note": "1s of N in benzotriazole, bonded to N and C, and to Si of the surface; its own record has a doubt; its sort is unchecked against measurements. Its energy was slow to settle, probably as electrons drifted into a level that the hole pulls down, so every functional's value may include some or all of that transfer.", "HSE06": 406.25, "PBEsol": 406.06}]}]}